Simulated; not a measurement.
{"series": "Loss of OtBu from Nb(OtBu)Z4 as a radical, in the gas", "what_changes": "the ligand Z, which stays", "about": "These values are gathered from the members' own records, and the series may have further members that aren't given here. A pair of members is compared in the methods that have both. The methods disagree on it if two put it in opposite orders, each by more than any stated margin, and it's otherwise too close to tell if one is within that margin. Signs are counted likewise. A percentage is null where the mean size is within the margin. Agreement between methods doesn't show that they're right.", "quantities": [{"quantity": "the reaction's enthalpy at 298 K, in kJ/mol", "methods_and_checks": ["Single points, in Gaussian bases, on PBE0-D3(BJ) structures, with shared vibrational and spin–orbit terms. CCSD(T) is in a triple-zeta basis, with MP2's correction to quadruple zeta. A member may never have been made. The check that follows covers only the members that are marked as within it. On 30 measured transition metals' bond enthalpies (nearly all to F, Cl or methyl, and none of them to Zr or Hf), ωB97M-V is off by a mean of 18 kJ/mol (4.8%), and passes the marks that were set beforehand."], "members": [{"member": "NbF4(OtBu) (Z = F)", "ωB97M-V": 389.5, "PBE0-D3(BJ)": 383.6, "r²SCAN-D4": 397.8, "ωB97M(2)": 406.6, "CCSD(T)": 409.3}, {"member": "NbCl4(OtBu) (Z = Cl)", "ωB97M-V": 322.3, "PBE0-D3(BJ)": 321.2, "r²SCAN-D4": 333.1, "ωB97M(2)": 346.8, "CCSD(T)": 346.1}, {"member": "Nb(OtBu)5 (Z = OtBu, tert-butoxo)", "ωB97M-V": 352.5, "PBE0-D3(BJ)": 338.5, "r²SCAN-D4": 346.2, "ωB97M(2)": 366.1}], "agreement": {"margin": 4.0, "all methods": {"on_each_member's_sign": {"agree": 3, "disagree": 0}, "on_each_pair's_order": {"agree": 3, "disagree": 0}}, "PBE0-D3(BJ) against ωB97M-V": {"on_each_member's_sign": {"agree": 3, "disagree": 0}, "on_each_pair's_order": {"agree": 3, "disagree": 0}, "mean_difference": -7.0, "mean_absolute_difference_as_percent_of_the_mean_size": 2.0, "mean_absolute_difference_in_changes_between_members_as_percent_of_their_mean_size": 19.2}, "r²SCAN-D4 against ωB97M-V": {"on_each_member's_sign": {"agree": 3, "disagree": 0}, "on_each_pair's_order": {"agree": 3, "disagree": 0}, "mean_difference": 4.27, "mean_absolute_difference_as_percent_of_the_mean_size": 2.4, "mean_absolute_difference_in_changes_between_members_as_percent_of_their_mean_size": 25.4}, "ωB97M(2) against ωB97M-V": {"on_each_member's_sign": {"agree": 3, "disagree": 0}, "on_each_pair's_order": {"agree": 3, "disagree": 0}, "mean_difference": 18.4, "mean_absolute_difference_as_percent_of_the_mean_size": 5.2, "mean_absolute_difference_in_changes_between_members_as_percent_of_their_mean_size": 16.2}, "CCSD(T) against ωB97M-V": {"on_each_member's_sign": {"agree": 2, "disagree": 0}, "on_each_pair's_order": {"agree": 1, "disagree": 0}, "mean_difference": 21.8, "mean_absolute_difference_as_percent_of_the_mean_size": 6.1, "mean_absolute_difference_in_changes_between_members_as_percent_of_their_mean_size": 6.0}}}, {"quantity": "the length of the bond that breaks, in Å", "methods_and_checks": ["Relaxed in PBE0-D3(BJ), in the DFT code. On 33 measured gas-phase bond lengths, PBE0-D3(BJ) is off by a mean of 0.009 Å (0.5%), and passes the marks that were set beforehand."], "members": [{"member": "NbF4(OtBu) (Z = F)", "PBE0-D3(BJ)": 1.806}, {"member": "NbCl4(OtBu) (Z = Cl)", "PBE0-D3(BJ)": 1.782}, {"member": "Nb(OtBu)5 (Z = OtBu, tert-butoxo)", "PBE0-D3(BJ)": 1.921}]}]}